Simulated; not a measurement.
{"formula": "TaPt9Zn2", "space_group": "P4/mmm", "property": "orbital make-up of the electronic states", "method": {"name": "r²SCAN, with Löwdin's projections of the states", "program": "our DFT code", "known_error": "In our tests on 61 crystals, our DFT code and VASP agreed within 0.05 eV on a centre and 1 point on a share nine times in ten, but another choice of orbitals often changes a share by 10 to 60% of itself, and typically moves a centre by 0.1 eV, or by 0.3 for an early metal's d and 0.7 for a metal's p."}, "notes": ["Our DFT code projects the states on free atoms' orbitals, made orthogonal by Löwdin's method, and our own script averages over energy, so counts and shares are approximate.", "A shell's centre is the mean energy of the middle 80% of its filled states, over all its element's atoms, and its marks are the means around their 10% and 90% points. Its count includes its share of the bonds, so a formally empty shell has one too.", "In our tests against measurement (in arXiv:1505.05245 and arXiv:2007.11150), r²SCAN put the d states of Zn and Cd 1.6 to 3.2 eV too high.", "Energies are from the Fermi level, and states are counted down to −12 eV, or −17 for Ta 5d and Zn 3d. A shell may have gaps between its marks, so its centre is a mean and needn't be a level. Weight in a distant band can pull a mark far out, and the centre too.", "Densities of states are of both spins, and are converged to about 5%, except beside narrow peaks and in dips. Those at the Fermi level are averaged over about 0.1 eV, so beside a steep edge they take in its tail.", "The rest of the states lies in shells that aren't named, such as most elements' outer s, or in no orbital, as between the atoms. Most metals' empty p shells aren't projected on, so their neighbours' counts and shares take in part of that weight.", "These states are calculated without spin–orbit coupling, which would split Pt 5d and Ta 5d."], "values": {"filled_shells": {"Ta 5d": {"electrons_per_atom": 3.8, "centre_eV": -4.05, "lower_mark_eV": -6.9, "upper_mark_eV": -0.9}, "Pt 5d": {"electrons_per_atom": 9.0, "centre_eV": -3.54, "lower_mark_eV": -6.3, "upper_mark_eV": -1.1}, "Zn 3d": {"electrons_per_atom": 10.0, "centre_eV": -7.02, "lower_mark_eV": -7.4, "upper_mark_eV": -5.7}}, "states_at_the_fermi_level_per_eV_per_atom": 0.67, "mean_states_per_eV_per_atom_in_ranges_from_the_fermi_level": {"−1.5 to 0 eV": 0.85, "−0.3 to 0 eV": 0.71, "0 to 0.3 eV": 0.54, "0 to 1.5 eV": 0.33}, "shares_at_the_fermi_level_percent": {"Pt 5d": 84, "Ta 5d": 4, "the rest": 12}, "states_at_the_fermi_level_per_eV_per_atom_of_its_element": {"Ta 5d": 0.28, "Pt 5d": 0.76, "Zn 3d": 0.012}}, "structure": {"cell": {"a": 3.929, "c": 11.694}, "sites": [["Ta", "1a", 0, 0, 0], ["Pt", "1c", 0.5, 0.5, 0], ["Pt", "2e", 0, 0.5, 0.5], ["Pt", "2h", 0.5, 0.5, 0.3339], ["Pt", "4i", 0, 0.5, 0.1662], ["Zn", "2g", 0, 0, 0.3402]], "relaxed_in": "r²SCAN", "starting_structure": "a calculated one from the Alexandria database"}, "ground_state": {"method": "r²SCAN", "program": "our DFT code", "energy_above_hull_meV_per_atom": 1, "magnetic_order": "none"}, "notes_on_the_results": {"notes": ["Within 1.5 eV of the Fermi level the density of states, per eV and atom and averaged over about 0.1 eV, is highest (1.35) at the lower end of that range. Within 1.5 eV of the Fermi level it is lowest (0.13) at +0.70 eV."]}, "run_times": {"this_property": ["Our DFT code, r²SCAN single point with density of states (12 atoms, 243 k-points, 1,734-point k-mesh for the density of states): 22 s on 16 vCPUs (AMD EPYC)."]}}